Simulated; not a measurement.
{"formula": "CeCu4Al8", "space_group": "I4/mmm", "property": "electric field gradients and quadrupole couplings", "method": {"name": "r²SCAN", "program": "dft", "known_error": "In our tests on 74 crystals, none a known magnet or with a U, 83 quadrupole couplings lay typically 10% from the measured ones, but small ones can be far off, and in four salts with nearly degenerate d orbitals Fe's Mössbauer splittings were mostly 1.6 to 3 times too large."}, "notes": ["The gradients are for atoms at rest. Vzz is the tensor's principal value of largest size. A coupling is the size of eQVzz/h, for the isotope's tabulated quadrupole moment Q (Stone, IAEA, INDC(NDS)-0833, 2021). A site's number counts its element's sites in the structure's order.", "Spin–orbit coupling is left out, which can move the gradients at and beside Ce. In our tests it moved some heavy elements' by next to nothing, and Bi's in Bi₂Se₃ by over half.", "The gradients are those of the magnetic state, whose order, uneven filling of the orbitals or slight distortion can give a site a gradient or an asymmetry that the structure's symmetry forbids. Where it makes a site's atoms differ, the largest is given. An NQR line leaves out the hyperfine field of that order, which would split it.", "The remaining notes are on the crystal's structure and ground state.", "r²SCAN leaves the 4f electron of trivalent Ce at the Fermi level, which can make an insulator a metal. A partly filled 4f shell has several states in r²SCAN, and a calculation can end in one that is up to 0.1 eV per atom above the lowest.", "r²SCAN can give a metal moments that are too large, or that the real one lacks, and can choose the wrong order."], "caution": "Some of these results are doubtful; see the notes after them.", "values": {"sites": {"Ce": {"Vzz_1e21_V_per_m2": null}, "Cu": {"Vzz_1e21_V_per_m2": -2.29, "asymmetry": 0.54, "isotope": "63Cu", "quadrupole_coupling_size_MHz": 12.2, "highest_NQR_line_MHz": 6.38}, "Al1": {"Vzz_1e21_V_per_m2": 1.52, "asymmetry": 0.53, "isotope": "27Al", "quadrupole_coupling_size_MHz": 5.39, "highest_NQR_line_MHz": 1.54}, "Al2": {"Vzz_1e21_V_per_m2": 1.45, "asymmetry": 0.17, "isotope": "27Al", "quadrupole_coupling_size_MHz": 5.14, "highest_NQR_line_MHz": 1.53}}}, "structure": {"cell": {"a": 8.811, "c": 5.119}, "sites": [["Ce", "2a", 0, 0, 0], ["Cu", "8f", 0.25, 0.25, 0.25], ["Al", "8i", 0.3487, 0, 0], ["Al", "8j", 0.2785, 0.5, 0]], "relaxed_in": "r²SCAN", "starting_structure": "a calculated one from the Materials Project"}, "ground_state": {"method": "r²SCAN", "program": "dft", "energy_above_hull_meV_per_atom": 0, "magnetic_order": "antiferromagnetic", "kind_of_order_is_decided_in_this_method": false}, "notes_on_the_results": {"notes": ["In 10²¹ V/m², Vzz comes out as +1.23 (asymmetry 0.49) at Ce. That isn't given as a value, since the f shell may be partly filled, and this calculation can't be relied on for which of its orbitals are filled.", "At Cu, a coarser mesh of k-points changes the gradient by 7%.", "By Löwdin's projections, Cu's d orbitals hold 9.70 electrons, and dxy + dx²−y² − (dxz + dyz)/2 − dz² is −0.03, with z along the axis of Vzz. These counts move charge from anions to cations, so they compare only between sites with like neighbours, and to about 0.03 electron. A positive imbalance makes Vzz more positive, but uneven p orbitals, which aren't counted, often outweigh it.", "At Al1 and Al2, a coarser mesh of k-points may change the gradient by up to a quarter, or by 0.04 × 10²¹ V/m² where it is small.", "The remaining notes are on the crystal's structure and ground state.", "The magnetic order is undecided, since the lowest states are too close to rank with confidence."]}, "run_times": {"this_property": ["r²SCAN single point with electric field gradients, 2 runs (26 atoms, spin-polarised): 52 s (128 k-points) and 77 s (320 k-points) on 16 vCPUs (AMD EPYC).", "r²SCAN single point (26 atoms, 240 k-points, spin-polarised): 81 s on 16 vCPUs (AMD EPYC).", "Together these used 56 vCPU-minutes."]}}